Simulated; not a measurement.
{"formula": "K4PbF6", "space_group": "R-3c", "property": "Seebeck coefficient against doping and temperature", "of": {"carriers": "electrons"}, "method": {"name": "Boltzmann equation at a constant relaxation time, on HSE06's bands with spin–orbit coupling, as our own script fitted them to its levels and r²SCAN's", "program": "The DFT code and BoltzTraP2 26.3.1", "known_error": "In our only tests with gaps over 1 eV in r²SCAN, on three oxides and TiCoSb, whose gaps reach 2.2 eV, it fell short of all 14 measured coefficients, typically by a third."}, "notes": ["BoltzTraP2 interpolated the bands from 39 k-points that symmetry leaves distinct, and misses further points near the edges by about 1 meV.", "Each mass is that of one parabolic band with as many electrons and the same conductivity or Seebeck coefficient.", "The values without an axis are for grains of all orientations side by side.", "While one sign of carrier conducts, the coefficient depends on how the relaxation time changes with energy, and not on its length. The second set of values has scattering in proportion to the density of states, which in doped crystals missed measurements by more, nearly always falling short, and sometimes had the wrong sign.", "Doping only moves the Fermi level in the static crystal's bands, which is crude at 10²¹ per cm³. Phonon drag and polarons are left out, and whether the crystal can be so doped or so heated isn't calculated.", "The remaining notes are on the crystal's structure and ground state.", "Without spin–orbit coupling, the gap in r²SCAN of a halide of Tl or Pb is typically about 10% too narrow.", "With spin–orbit coupling a gap in r²SCAN is usually too narrow, so it needn't be nearer the real one than the gap without."], "caution": "Some of these results are doubtful; see the notes after them.", "values": {"net_doping_per_cm3": [1e+18, 1e+19, 1e+20, 1e+21], "seebeck_coefficient_microvolt_per_K": {"300 K": [-788, -589, -390, -188], "600 K": [-804, -606, -407, -203], "900 K": [-807, -609, -410, -204]}, "seebeck_coefficient_with_scattering_by_density_of_states_microvolt_per_K": {"300 K": [-803, -605, -407, -216], "600 K": [-876, -678, -480, -282], "900 K": [-879, -681, -482, -280]}, "seebeck_coefficient_by_axis_microvolt_per_K": {"a": {"300 K": [-795, -597, -398, -195], "600 K": [-810, -611, -412, -208], "900 K": [-811, -613, -414, -209]}, "c": {"300 K": [-777, -579, -380, -177], "600 K": [-796, -597, -398, -194], "900 K": [-800, -602, -402, -197]}}, "conductivity_over_relaxation_time_1e18_per_ohm_m_s": {"300 K": [0.0029, 0.029, 0.29, 2.8], "600 K": [0.0021, 0.021, 0.21, 2.0], "900 K": [0.0016, 0.016, 0.16, 1.5]}, "conductivity_over_relaxation_time_by_axis_1e18_per_ohm_m_s": {"a": {"300 K": [0.0026, 0.026, 0.26, 2.5], "600 K": [0.002, 0.02, 0.2, 1.9], "900 K": [0.0016, 0.016, 0.16, 1.5]}, "c": {"300 K": [0.0036, 0.036, 0.35, 3.3], "600 K": [0.0024, 0.024, 0.24, 2.2], "900 K": [0.0018, 0.018, 0.18, 1.7]}}, "fermi_level_above_the_conduction_band_bottom_eV": {"300 K": [-0.19, -0.13, -0.07, 0.0], "600 K": [-0.42, -0.3, -0.18, -0.05], "900 K": [-0.65, -0.47, -0.29, -0.1]}, "conductivity_mass_in_electron_masses": {"300 K": [9.7, 9.7, 9.7, 10], "600 K": [13, 13, 13, 14], "900 K": [17, 17, 17, 18]}, "seebeck_mass_in_electron_masses": {"300 K": [9.8, 9.8, 9.7, 8.6], "600 K": [5.6, 5.6, 5.5, 4.9], "900 K": [3.8, 3.8, 3.7, 3.3]}, "highest_power_factor_over_relaxation_time_1e10_W_per_m_K2_s": {"300 K": 9.7, "600 K": 8.1, "900 K": 6.4}, "doping_at_that_power_factor_per_cm3": {"300 K": 1e+21, "600 K": 1e+21, "900 K": 1e+21}, "seebeck_coefficient_at_that_power_factor_microvolt_per_K": {"300 K": -191, "600 K": -203, "900 K": -204}, "gap_of_these_bands_eV": 5.56}, "structure": {"cell": {"a": 10.589, "c": 13.118}, "sites": [["K", "6a", 0, 0, 0.25], ["K", "18e", 0.3578, 0, 0.25], ["Pb", "6b", 0, 0, 0], ["F", "36f", 0.0301, 0.1955, 0.3897]], "relaxed_in": "r²SCAN", "starting_structure": "a calculated one from the Materials Cloud three-dimensional crystals database, as copied in the data set Massive Atomic Diversity"}, "ground_state": {"method": "r²SCAN", "program": "dft", "energy_above_hull_meV_per_atom": 57, "magnetic_order": "none"}, "notes_on_the_results": {"notes": ["The electrons are so heavy that they may hop rather than move in bands, which the calculation assumes.", "The bands are r²SCAN's, corrected by a fit to HSE06's own levels at 36 k-points. Near the edges the fit misses a point that is left out of it by about 1 meV, on average.", "The bands have a gap of 5.56 eV, against a gap of 4.71 eV in r²SCAN with spin–orbit coupling.", "Within 0.3 eV of their bottom, the conduction bands have minima at the zone-boundary point k = (0, 0, 1.5) (one valley, shared by 2 bands). Here k is in the reciprocal axes of the conventional cell. Valleys with a barrier of under 15 meV between them count as one.", "The highest power factor is sought among the dopings of 10¹⁷ to 10²¹ per cm³ that give the coefficient the carriers' own sign, and leave the Fermi level within 0.5 eV of the gap. At 600 and 900 K it is still rising at one of those limits."]}, "run_times": {"this_property": ["r²SCAN+SOC single point with band energies, 3 runs (22 atoms, 3×3×3 k-mesh): from 19 s (bands at 6 k-points) to 60 s (bands at 43 k-points) on 16 vCPUs (Intel Xeon), summing to 1.8 min.", "Gaussian-process model of a hybrid's correction to the bands, 3 runs: 1 s each on 4 vCPUs (AMD EPYC), summing to 3 s.", "HSE06+SOC single point with band energies, 5 runs (22 atoms, 3×3×3 k-mesh, bands at 6 k-points, light settings): 5.4 to 9.8 min each on 16 vCPUs (Intel Xeon), summing to 36 min.", "BoltzTraP2, band interpolation and Boltzmann transport (22 atoms, 6 bands, 39 irreducible k-points): 3 s on 4 vCPUs (AMD EPYC).", "BoltzTraP2, band interpolation and search for valleys (22 atoms, 6 bands, 39 irreducible k-points): 2 s on 4 vCPUs (AMD EPYC).", "Together these used 10 vCPU-hours."]}}